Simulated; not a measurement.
{"property": "XPS core-level shifts at a defect", "host": "zinc-blende InP", "formula": "InP", "space_group": "F-43m", "defect": "P on a site of In next to a vacancy of In", "symbol": "P_In–v_In(-1)", "charge": -1, "series": ["Core-level shifts of the host's atoms around native defects in zinc-blende InP"], "method": "Every value is calculated by DFT, and not measured, in the plane-wave PAW program VASP 6.6.1. The cell has 216 sites, on a lattice from r²SCAN in our DFT code, with one mean-value k-point, a cutoff of 320 eV and the PAW files In and P_GW. The In that gets a hole has In_d instead, whose d shell is in the valence, both with the hole and without, but not in the relaxation or the table of atoms. The start is the lowest state of this charge in an earlier search of many sites, shapes and spins, in r²SCAN and HSE06. Its relaxation is in the meta-GGA r²SCAN, as a closed shell. That state's bonds, charges and core levels are used to choose at most three atoms, within 5.5 Å of the defect. On that structure, r²SCAN, the screened hybrid HSE06 and the GGA PBEsol give each one's binding energy as the difference of two total energies (ΔSCF), without and with a whole core hole. Its electron leaves the cell, the valence electrons relax, and the atoms and the other core electrons are held. The hole has no spin, and there is no spin–orbit coupling. Such an energy holds a constant of the PAW file, so only its shift is given, from a reference in the same supercell. Our own code aligns each cell with the perfect one by its far atoms' core levels, and takes out the potential of a charged defect's images, as Kumagai and Oba's point charges (Phys. Rev. B 89, 195205) in the crystal's calculated static permittivity. Bader charges are from critic2, with the smooth valence density summed in the whole density's basins, so they can differ from all-electron ones. The warm-ups start from neutral atoms' density, which in a charged cell draws a harmless warning from VASP's mixer (BRMIX).", "definitions": "A positive shift is to a higher binding energy. It's that between two peaks of one sample, with one Fermi level, in the limit of few defects. A defect that moves the Fermi level also moves all the peaks together, which isn't counted. A charged defect's own potential is counted, with no screening by free carriers or by a nearby defect of the other sign. The initial-state part is from the Kohn–Sham core level in the ground state, and the screening part is the rest, which is negative where the electrons screen the hole better than at the reference. The final state is the one that an SCF with a closed shell reached, and there are no satellites, widths or intensities. Few atoms lie beside a dilute defect, so a shift doesn't show that its peak could be seen. A small v is a vacancy.", "lab_check": "This method missed its lab check, whose mark was a mean miss of 25%. On 36 shifts of a host's atom with one or two known bonds changed, r²SCAN's mean miss was 0.63 eV, or 56% of the measured shifts' mean size (59% in HSE06 and 52% in PBEsol). Of the 34 that were measured at 0.3 eV or more, it gave 33 the right sign and 1 almost no shift, but it gave the smaller shift of Si–H in silicon the wrong sign. All are lines of O, C, Si, Ge or As, so no metal's line was checked, and none was measured at a lone defect in a bulk crystal. They are of the same bond at a surface, at an interface or in a film, where its strain, screening and charge differ. Our shift was too large in 13 of the 14 where our defect was charged (mostly O–H), and too small in 15 of the 22 where it was neutral. On 6 shifts between two forms of a guest, mostly in heavily doped or implanted samples, r²SCAN's mean miss was 2.55 eV (89%), with every sign right. Most of that miss is from two shifts in SiO₂ between forms of opposite charge, which it made about 2.5 times too large.", "known_error": "In our tests in r²SCAN, a cell about twice as large moved 35 shifts at 16 charged defects by a mean 0.02 eV (1.5% of their mean size) and at most 0.08, and 12 shifts at 6 neutral ones by a mean 0.04 eV (6%) and at most 0.15, at a deep defect in silicon. A cutoff of 600 eV with harder PAW files for the light elements moved 20 shifts by a mean 0.01 eV (0.7%). Like atoms' core levels in the perfect cells differ by up to 0.04 eV, and mostly by under 0.01, so a shift of under 0.1 eV means little. Searching 61 defects again, with three times the random moves, found a lower state at 7 of their 183 stable charges (4%).", "notes": ["With one k-point, atoms that should be alike beside a deep defect in silicon can differ in their places and shifts, and the most shifted of them is the one given. This host's narrow gap probably gives it the same error.", "In our tests on a few gas molecules, the frozen core of this PAW file for P made P 2p shifts about 8% larger than all-electron ΔSCF's in PySCF."], "lines": [{"line": "P 2p", "atom": "P1", "which": "part of the defect itself, on no site of P's own or sharing one", "neighbours_in_r²SCAN": "4 P at 2.18 to 2.26 Å", "Bader_charge_in_r²SCAN_e": 0.04, "against": "the line of P in the perfect crystal", "shift_eV": {"r²SCAN": 2.91, "HSE06": 2.94, "PBEsol": 2.57}, "agreement_between_methods": "The three methods agree on the sign. They span 0.37 eV, or 13% of their mean size.", "parts_in_r²SCAN_eV": {"initial_state": 2.72, "screening": 0.19}, "alignment_and_images_included_in_r²SCAN_eV": -0.23, "reference_sites_in_r²SCAN": [{"neighbours": "4 In at 2.56 Å", "Bader_charge_e": -0.82}]}, {"line": "P 2p", "atom": "P5", "which": "of the P at and around the defect, the one with the largest negative initial-state shift, which is on or near a site of its own, 2.2 Å from the nearest part of the defect", "neighbours_in_r²SCAN": "3 In at 2.52 to 2.53 Å", "Bader_charge_in_r²SCAN_e": -0.68, "against": "the line of P in the perfect crystal", "shift_eV": {"r²SCAN": -0.9, "HSE06": -0.93, "PBEsol": -0.81}, "agreement_between_methods": "The three methods agree on the sign. They span 0.12 eV, or 14% of their mean size.", "parts_in_r²SCAN_eV": {"initial_state": -0.86, "screening": -0.04}, "alignment_and_images_included_in_r²SCAN_eV": -0.23, "reference_sites_in_r²SCAN": [{"neighbours": "4 In at 2.56 Å", "Bader_charge_e": -0.82}]}, {"line": "In 3d", "atom": "In17", "which": "of the In at and around the defect, the one with the largest initial-state shift, which is on or near a site of its own, 4.0 Å from the nearest part of the defect", "neighbours_in_r²SCAN": "4 P at 2.52 to 2.60 Å", "Bader_charge_in_r²SCAN_e": 0.79, "against": "the line of In in the perfect crystal", "shift_eV": {"r²SCAN": -0.55, "HSE06": -0.56, "PBEsol": -0.5}, "agreement_between_methods": "The three methods agree on the sign. They span 0.06 eV, or 11% of their mean size.", "parts_in_r²SCAN_eV": {"initial_state": -0.53, "screening": -0.02}, "alignment_and_images_included_in_r²SCAN_eV": -0.22, "reference_sites_in_r²SCAN": [{"neighbours": "4 P at 2.56 Å", "Bader_charge_e": 0.82}]}], "structure_in_r²SCAN": {"shape": "One P lies on a 4-fold site of In, with 4 P at 2.18 to 2.26 Å. A 4-fold site of In is empty, 4.19 Å from the P.", "largest_force_eV_per_Å": 0.03, "triplet_above_the_closed_shell_at_this_structure_and_k_point_eV": 1.27, "nearest_and_most_shifted_atoms": {"columns": "atom, x, y and z (Å from the defect's middle), Bader charge (e), and initial-state shift (eV; In 3d and P 2p) from its own site in the perfect crystal, or for one of the defect's own atoms from its reference. The initial-state shifts of In are rough here, with the d shell frozen, which has moved them by up to 0.6 eV, or more than their size", "rows": ["P1 -1.481 -0.032 1.481 +0.04 +2.72", "P2 0.258 1.246 -2.760 -0.64 -0.75", "P3 2.765 1.257 -0.252 -0.65 -0.78", "P4 -0.121 -1.044 0.117 -0.36 +0.18", "P5 2.743 -1.238 -2.752 -0.68 -0.86", "P6 -2.746 1.318 0.188 -0.56 +0.62", "P7 -0.187 1.317 2.747 -0.56 +0.63", "P8 -2.822 -1.271 2.822 -0.58 +0.70", "In9 -1.271 2.818 -1.546 +0.79 -0.16", "In10 1.548 2.825 1.276 +0.79 -0.16", "In11 1.385 -2.765 1.440 +0.81 -0.02", "In12 -1.444 -2.766 -1.385 +0.81 -0.02", "In13 1.407 2.872 -4.335 +0.79 -0.48", "In14 4.330 -0.055 -4.331 +0.80 -0.48", "In15 4.340 -2.808 -1.590 +0.79 -0.50", "In16 4.341 2.877 -1.402 +0.79 -0.49", "In17 1.588 -2.813 -4.343 +0.79 -0.51"]}, "primitive_cell_Å": ["2.9534 -2.9534 0.0000", "-2.9534 0.0000 -2.9533", "2.9534 2.9534 0.0000"], "supercell_matrix": [[-3, -6, -3], [-3, 0, 3], [-3, 0, -3]], "nearest_image_Å": 17.7}, "run_times": ["r²SCAN relaxation in VASP, with core levels and a triplet's single point (215 atoms): 2,118 s on 16 vCPUs (AMD EPYC).", "r²SCAN relaxation of the perfect cell in VASP, with core levels (216 atoms): 286 s on 16 vCPUs (Intel Xeon).", "r²SCAN single point in VASP, and its Bader charges in critic2, 2 runs (215 to 216 atoms): 446 to 647 s each on 16 vCPUs (AMD EPYC, Intel Xeon).", "r²SCAN single points without a core hole and with each, in VASP, from a semilocal warm-up, 4 runs (215 to 216 atoms): 763 to 1,702 s each on 16 vCPUs (AMD EPYC).", "HSE06 single point without a core hole, in VASP, from a semilocal warm-up, 4 runs (215 to 216 atoms): 1,467 to 2,700 s each on 16 vCPUs (AMD EPYC).", "HSE06 single point with a core hole, in VASP, from a semilocal warm-up, 5 runs (215 to 216 atoms): 2,068 to 2,738 s each on 16 vCPUs (AMD EPYC, Intel Xeon).", "PBEsol single points without a core hole and with each, in VASP, from a semilocal warm-up, 4 runs (215 to 216 atoms): 291 to 1,054 s each on 16 vCPUs (AMD EPYC).", "PBEsol single point without a core hole, in VASP, from a semilocal warm-up (216 atoms): 126 s on 16 vCPUs (Intel Xeon)."]}